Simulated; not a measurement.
{"material": "amorphous Ta₇₁Zr₁₇Hf₁₂ oxide", "family": "amorphous high-κ oxides", "design": {"base": "Ta", "second": "Zr", "second_percent": 17, "third": "Hf", "third_percent": 12, "fourth": null, "fourth_percent": 0, "nitrogen": 0}, "nominal_atomic_percent": {"Hf": 3.58, "O": 70.19, "Ta": 21.16, "Zr": 5.07}, "method": "One cell of this glass, which learned potentials quenched from the melt and DFT then relaxed. One cell's values scatter about the glass's. Springs kept the hot anions from pairing. So fast a quench leaves more disorder than a real glass has, and the composition may really crystallise or unmix. VASP then calculated the cells in r²SCAN+rVV10 at one k-point, without spin. A cell counts as relaxed if no force is over 0.15 eV/Å. A learned potential proposes how the ions follow a strain or a field, and directions in which it slides are pinned. That can leave one cell's modulus a fifth too high. The moduli are Voigt's averages, an upper bound. Neighbours are counted within 1.32 times the cation's usual distance to its three nearest anions, and their means are over the cations. The mean bond length averages each kind of bond's median. The formation energy is from the elements' crystals and molecules, whose runs had their own cutoff and k-meshes, with no correction. The electrons' responses are plain r²SCAN's. The spectrum is of independent electrons on a finer mesh, with the empty bands raised by HSE06's shift. Tauc's line is fitted where α is 30,000 to 200,000 per cm, and no gap is given where it ends well below the cells' lowest transitions. The index is at 633 nm, from ε∞ in a finite field, with that spectrum's dispersion.", "check_against_measurements": {"summary": "Against measurements on dense films and bulk glasses of oxides and oxynitrides, this method's mean error, and its root-mean-square error in a change, were: density 1% low and 5% (45 cases); Young's modulus 18% low and 21% (29 cases); index 1% high and 3% (34 cases); dielectric constant κ 3% low and 37% (76 cases); Tauc gap 13% low and 23% (31 cases, and 1 with no value). Over amorphous materials of all sorts, they were 1% high and 2% for 50 bond lengths, and 1% high and 13% for 53 coordination numbers. No formation energy or thermal conductivity was compared.", "properties": {"density": {"bar": "met", "least_change_taken_as_resolved": "12%"}, "Young's modulus": {"bar": "missed, with an error in a change of 21% (23% among films), against a bar of 11% and 64% for predicting no change", "least_change_taken_as_resolved": "26%"}, "refractive index": {"bar": "missed, with an error in a change of 4.1% among films, against a bar of 3.5% and 19% for predicting no change", "least_change_taken_as_resolved": "7%"}, "dielectric constant κ": {"bar": "missed, with an error in a change of 37% (45% among films), against a bar of 15% and 90% for predicting no change", "least_change_taken_as_resolved": "57%"}, "Tauc gap": {"bar": "missed, with an error in a change of 23%, against a bar of 9% and 39% for predicting no change", "least_change_taken_as_resolved": "26%"}, "mean bond length": {"bar": "missed, with an error in a change of 2.7% among films, against a bar of 2% and 22% for predicting no change", "least_change_taken_as_resolved": "4%"}, "mean coordination number": {"bar": "missed, with an error in a change of 13% (15% among films), against a bar of 10% and 69% for predicting no change", "least_change_taken_as_resolved": "17%"}}}, "atoms_in_the_cell": {"Hf": 4, "O": 68, "Ta": 20, "Zr": 5}, "density_g_per_cm3": 7.21, "youngs_modulus_gpa": 94.275, "mean_coordination": 5.931, "mean_bond_length_angstrom": 2.028, "formation_energy_ev_per_atom": -3.182, "bulk_modulus_gpa": 75.266, "shear_modulus_gpa": 36.506, "failures": [], "structure_from_the_learned_potential": {"cubic_cell_side_angstrom": 11.115, "positions_angstrom": {"Hf": [[6.087, 7.414, 10.352], [6.296, 3.306, 5.035], [9.243, 5.428, 9.826], [10.543, 4.608, 3.581]], "O": [[2.366, 10.963, 1.79], [1.385, 3.866, 4.094], [6.321, 8.247, 8.257], [4.588, 9.301, 4.681], [7.375, 4.51, 6.33], [7.077, 10.228, 5.493], [3.4, 5.714, 4.807], [4.718, 9.038, 9.96], [4.838, 0.57, 1.258], [8.676, 2.065, 2.015], [8.954, 2.091, 7.086], [3.134, 0.483, 4.614], [0.12, 0.503, 7.982], [0.275, 6.494, 2.936], [0.392, 0.947, 10.603], [5.806, 6.716, 5.768], [0.013, 4.153, 1.731], [2.791, 5.02, 7.84], [7.362, 9.154, 10.462], [8.839, 5.418, 2.768], [0.759, 8.507, 7.708], [10.232, 8.564, 4.921], [9.758, 3.03, 4.664], [4.149, 3.778, 10.376], [7.504, 1.695, 4.586], [10.3, 4.003, 8.78], [4.998, 10.561, 7.062], [10.231, 9.743, 0.049], [9.061, 5.953, 7.749], [1.851, 7.553, 0.881], [4.355, 3.213, 4.694], [2.736, 7.156, 9.263], [8.57, 0.76, 10.413], [0.483, 5.947, 7.752], [1.621, 4.78, 10.197], [3.382, 8.146, 6.484], [5.26, 5.957, 8.718], [7.515, 6.324, 9.516], [3.112, 1.243, 10.601], [0.408, 1.02, 4.721], [10.067, 5.614, 5.392], [1.688, 9.683, 4.998], [7.603, 10.838, 8.214], [8.611, 3.834, 10.815], [8.796, 10.387, 3.275], [10.43, 6.404, 10.948], [0.578, 9.494, 2.77], [2.815, 5.44, 2.089], [0.044, 0.74, 2.264], [8.261, 7.873, 6.27], [6.4, 4.573, 3.451], [6.161, 1.969, 6.686], [6.238, 2.617, 0.481], [3.559, 2.983, 2.066], [5.255, 0.24, 9.892], [1.943, 2.439, 8.627], [7.57, 7.824, 3.6], [4.394, 6.474, 0.067], [2.604, 10.878, 7.682], [2.722, 7.829, 3.458], [1.084, 7.092, 5.624], [0.291, 3.167, 6.733], [9.391, 0.161, 5.65], [6.926, 6.633, 0.946], [5.107, 6.929, 3.016], [4.282, 9.003, 1.312], [9.481, 8.793, 8.519], [2.069, 10.161, 10.493]], "Ta": [[3.976, 10.462, 0.116], [2.024, 7.227, 7.544], [3.456, 10.194, 5.883], [4.329, 2.325, 0.549], [8.877, 9.945, 9.786], [8.036, 2.222, 0.317], [7.507, 0.769, 6.383], [5.834, 10.08, 8.632], [8.365, 9.139, 4.628], [0.832, 7.953, 3.966], [3.102, 4.207, 3.653], [1.791, 0.632, 9.124], [7.154, 6.153, 2.716], [1.091, 4.151, 8.444], [1.571, 11.054, 3.571], [4.408, 7.335, 4.763], [3.716, 5.441, 9.561], [3.478, 7.298, 1.666], [0.594, 10.736, 0.734], [10.697, 1.404, 6.479]], "Zr": [[9.412, 4.204, 6.621], [10.261, 7.446, 6.778], [9.479, 1.135, 3.605], [7.059, 6.575, 7.356], [0.835, 5.691, 0.886]]}}, "structure_relaxed_by_dft": {"cubic_cell_side_angstrom": 11.062, "positions_angstrom": {"Hf": [[6.02, 7.397, 10.292], [6.26, 3.302, 5.006], [9.212, 5.456, 9.764], [10.487, 4.598, 3.547]], "O": [[2.406, 10.803, 1.78], [1.364, 3.821, 4.076], [6.233, 8.224, 8.182], [4.582, 9.286, 4.654], [7.348, 4.512, 6.286], [6.997, 10.192, 5.425], [3.354, 5.704, 4.799], [4.653, 9.005, 9.882], [4.836, 0.545, 1.31], [8.709, 2.114, 1.995], [8.886, 2.072, 7.052], [3.109, 0.53, 4.605], [0.077, 0.433, 7.982], [0.284, 6.463, 2.909], [0.359, 0.837, 10.569], [5.781, 6.676, 5.721], [0.009, 4.137, 1.691], [2.784, 4.962, 7.777], [7.269, 9.164, 10.379], [8.781, 5.407, 2.767], [0.768, 8.504, 7.697], [10.203, 8.533, 4.89], [9.697, 3.031, 4.647], [4.158, 3.698, 10.295], [7.456, 1.691, 4.55], [10.25, 3.992, 8.74], [5.007, 10.6, 7.026], [10.137, 9.609, 0.087], [9.024, 5.934, 7.693], [1.857, 7.575, 0.872], [4.312, 3.186, 4.711], [2.744, 7.093, 9.225], [8.552, 0.771, 10.347], [0.48, 5.928, 7.737], [1.644, 4.749, 10.144], [3.379, 8.143, 6.456], [5.267, 5.905, 8.664], [7.508, 6.388, 9.459], [3.056, 1.203, 10.613], [0.36, 0.981, 4.71], [10.047, 5.601, 5.357], [1.695, 9.648, 4.956], [7.581, 10.804, 8.154], [8.539, 3.881, 10.737], [8.756, 10.352, 3.212], [10.403, 6.417, 10.896], [0.551, 9.439, 2.721], [2.806, 5.419, 2.079], [0.117, 0.734, 2.244], [8.221, 7.863, 6.231], [6.324, 4.554, 3.41], [6.108, 2.018, 6.664], [6.228, 2.585, 0.525], [3.543, 2.965, 2.075], [5.217, 0.262, 9.885], [1.923, 2.39, 8.629], [7.525, 7.813, 3.574], [4.363, 6.395, 0.053], [2.587, 10.806, 7.648], [2.722, 7.819, 3.429], [1.103, 7.065, 5.61], [0.299, 3.104, 6.72], [9.3, 0.115, 5.64], [6.878, 6.619, 0.922], [5.078, 6.892, 3.003], [4.398, 8.902, 1.284], [9.425, 8.74, 8.479], [2.057, 10.044, 10.448]], "Ta": [[3.967, 10.395, 0.152], [2.018, 7.207, 7.516], [3.454, 10.184, 5.871], [4.32, 2.285, 0.566], [8.837, 9.913, 9.746], [8.03, 2.246, 0.302], [7.421, 0.772, 6.358], [5.813, 10.05, 8.607], [8.326, 9.13, 4.606], [0.832, 7.923, 3.952], [3.085, 4.186, 3.653], [1.746, 0.59, 9.117], [7.093, 6.147, 2.694], [1.088, 4.108, 8.39], [1.57, 11.022, 3.547], [4.374, 7.331, 4.749], [3.714, 5.362, 9.5], [3.489, 7.255, 1.652], [0.607, 10.542, 0.756], [10.619, 1.35, 6.475]], "Zr": [[9.375, 4.184, 6.574], [10.215, 7.431, 6.754], [9.43, 1.134, 3.57], [7.026, 6.546, 7.316], [0.851, 5.672, 0.864]]}}, "run_times": ["melt and quench on the learned potential PET-MAD-S 1.6 (with VASP's single points, to correct its pressure), 6 runs (97 to 104 atoms): 7,188 to 8,167 s each on 4 vCPUs (AMD EPYC).", "r²SCAN+rVV10 relaxation in VASP, 6 runs (97 to 104 atoms): 463 to 1,529 s each on 16 vCPUs (AMD EPYC, Intel Xeon).", "r²SCAN response to a field in VASP, 4 runs (97 to 104 atoms): 1,537 to 3,629 s each on 16 vCPUs (AMD EPYC, Intel Xeon).", "r²SCAN+rVV10 force constants in VASP, 4 runs (97 to 104 atoms): 572 to 1,740 s each on 16 vCPUs (AMD EPYC).", "r²SCAN+rVV10 elastic constants in VASP, 6 runs (97 to 104 atoms): 1,042 to 1,625 s each on 16 vCPUs (AMD EPYC).", "HSE06 levels in VASP, 4 runs (97 to 104 atoms): 313 to 754 s each on 16 vCPUs (AMD EPYC).", "r²SCAN optical spectrum in VASP, 4 runs (97 to 104 atoms): 619 to 1,397 s each on 16 vCPUs (AMD EPYC).", "r²SCAN response to a field in VASP (again, by damped steps, as the Born charges had missed their sum rule) (97 atoms): 3,913 s on 16 vCPUs (AMD EPYC)."]}